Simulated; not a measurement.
{"formula": "Ag3PS4", "space_group": "Pmn2_1", "property": "point defect", "of": {"defect": "N on S's site", "site": ["S", "2a", 0, 0.0776, 0.6022]}, "method": {"name": "HSE06 supercell at one k-point, with the atoms held where r²SCAN left them after a search in PBEsol, and corrected for its size", "program": "VASP 6.6.1, with our DFT code for the band gap and the permittivities, and pydefect 0.10.1 for the correction", "known_error": "Only two deep acceptors' levels were checked, which were 0.06 and 0.13 eV deeper than measured."}, "notes": ["Only the nearest neighbours are listed, so longer bonds may be left out.", "The remaining notes are on the crystal's structure and ground state.", "r²SCAN puts Cu's and Ag's filled d levels too high, so such a compound's gap is typically 0.6 to 1.1 eV too narrow, and can close."], "caution": "Some of these results are doubtful; see the notes after them.", "values": {"host_band_gap_eV": 2.24, "stable_charges": [0, -1], "transition_levels": [{"charges": "0/-1", "above_valence_band_eV": null, "below_conduction_band_eV": null}]}, "structure": {"cell": {"a": 7.64, "b": 6.902, "c": 6.518}, "sites": [["Ag", "2a", 0, 0.1469, 0], ["Ag", "4b", 0.2245, 0.3006, 0.4476], ["P", "2a", 0, 0.806, 0.4711], ["S", "2a", 0, 0.0776, 0.6022], ["S", "2a", 0, 0.8084, 0.157], ["S", "4b", 0.2202, 0.6577, 0.5694]], "relaxed_in": "r²SCAN", "starting_structure": "a measured one from the Crystallography Open Database"}, "ground_state": {"method": "r²SCAN", "program": "our DFT code", "energy_above_hull_meV_per_atom": 0, "magnetic_order": "none"}, "notes_on_the_results": {"notes": ["Charges from +3 to −1 were calculated, in a supercell of 48 atoms whose images lie 9.5 Å apart. There, at one mean-value k-point, away from Γ, VASP relaxed 14 defect structures with PBEsol, and then, with r²SCAN, the best at each charge that the defect held. A relaxation stops, often at its first step in the second functional, once it is predicted to gain under 4 meV more in the first or 8 meV in the second, and that gain is counted. One that runs out of steps may have up to 50 meV left. The size correction (after Kumagai and Oba) uses a static permittivity of 8.8 to 9.7 by axis. Of three sites it is on the one that is lowest at a charge of −1, by 0.01 and 0.14 eV in PBEsol. Its other charges were started only there, and on another site its levels may differ.", "VASP then ran HSE06 on three of the defect's structures and on the perfect cell, with the atoms held. Those are the states that were stable in r²SCAN or might become so, and the hybrid hasn't tested any other charge. The valence-band top is the perfect cell's highest level, moved by r²SCAN's step from its k-point to the true top, and the gap of 2.2 eV is HSE06's by our DFT code.", "A carrier that is widely spread in r²SCAN isn't shown to be localised in the hybrid. In so small a cell its exchange with itself and the size correction then make its level too deep, so that isn't settled. In our tests such acceptors came out 0.15 to 0.35 eV deeper than measured.", "As the Fermi level rises through the gap, the defect's charge goes from 0 to −1. (0/−1) isn't settled, and came out 0.28 eV above the valence-band top and 1.96 eV below the conduction-band bottom. No positive state was found to be stable in the gap (though the crossing (+1/0) lies only 0.06 eV inside the valence band).", "Counting from the valence-band top, the study from r²SCAN's energies, in the same gap, has (+1/0) at 0.04 eV; (0/−1) at 0.04 eV.", "At a charge of −1, it has 1 P at 1.57 Å and 3 Ag at 2.25 Å, where S had 1 P at 2.06 Å and 3 Ag at 2.52 to 2.64 Å, and lies 0.3 Å off the site, and one Ag atom has moved 0.8 Å towards the defect's site. At a charge of 0, with one unpaired electron and 31% of the atoms' spin on one N, it has 1 P at 1.59 Å and 3 Ag at 2.21 to 2.31 Å, where S had 1 P at 2.06 Å and 3 Ag at 2.52 to 2.64 Å, and lies 0.3 Å off the site.", "At a charge of 0, HSE06 leaves a force of 0.7 eV/Å, net of any in the perfect cell, on an atom, so that state might gain up to some tenths of an eV by relaxing."]}, "run_times": {"this_property": ["Our DFT code, r²SCAN single point (16 atoms, 36 k-points): 15 s on 4 vCPUs (AMD EPYC).", "Our DFT code, HSE06 single point (16 atoms, 36 k-points): 75 s on 16 vCPUs (AMD EPYC).", "Our DFT code, r²SCAN single point with band energies (16 atoms, 54 k-points, bands at 4 k-points): 18 s on 4 vCPUs (AMD EPYC).", "Our DFT code, r²SCAN DFPT Γ-point phonons, permittivity and Born charges with their ground state (16 atoms, 48 k-points, further k-points of its own for the field's response): 1.9 min on 16 vCPUs (AMD EPYC).", "pydefect, finite-size charge corrections, 21 runs: 2 to 3 s each on 4 vCPUs, summing to 47 s.", "Its runs, timed or not, include those on the perfect crystal, and the semilocal search for the defect's structures."]}}